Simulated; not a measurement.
{"formula": "ZrO2", "space_group": "P4_2/nmc", "property": "Seebeck coefficient against doping and temperature", "of": {"carriers": "electrons"}, "method": {"name": "Boltzmann equation at a constant relaxation time, on r²SCAN's bands with spin–orbit coupling", "program": "The DFT code and BoltzTraP2 26.3.1", "known_error": "In our only tests with gaps over 1 eV in r²SCAN, on three oxides and TiCoSb, whose gaps reach 2.2 eV, it fell short of all 14 measured coefficients, typically by a third."}, "notes": ["BoltzTraP2 interpolated the bands from 339 k-points that symmetry leaves distinct, and misses further points near the edges by about 1 meV.", "Each mass is that of one parabolic band with as many electrons and the same conductivity or Seebeck coefficient.", "The values without an axis are for grains of all orientations side by side.", "While one sign of carrier conducts, the coefficient depends on how the relaxation time changes with energy, and not on its length. The second set of values has scattering in proportion to the density of states, which in doped crystals missed measurements by more, nearly always falling short, and sometimes had the wrong sign.", "Doping only moves the Fermi level in the static crystal's bands, which is crude at 10²¹ per cm³. Phonon drag and polarons are left out, and whether the crystal can be so doped or so heated isn't calculated.", "The remaining notes are on the crystal's structure and ground state.", "The gap in r²SCAN is typically 20 to 30% too narrow, by our tests."], "caution": "Some of these results are doubtful; see the notes after them.", "structure": {"origin_choice": 2, "cell": {"a": 3.601, "c": 5.228}, "sites": [["Zr", "2a", 0.75, 0.25, 0.75], ["O", "4d", 0.25, 0.25, 0.0532]], "relaxed_in": "r²SCAN", "starting_structure": "a calculated one from the Materials Project"}, "values": {"net_doping_per_cm3": [1e+18, 1e+19, 1e+20, 1e+21], "seebeck_coefficient_microvolt_per_K": {"300 K": [-491, -296, -123, -43], "600 K": [-588, -391, -205, -103], "900 K": [-672, -475, -286, -157]}, "seebeck_coefficient_with_scattering_by_density_of_states_microvolt_per_K": {"300 K": [-437, -245, -83, 9], "600 K": [-528, -331, -146, -3], "900 K": [-586, -388, -196, -34]}, "seebeck_coefficient_by_axis_microvolt_per_K": {"a": {"300 K": [-491, -295, -122, -43], "600 K": [-588, -391, -205, -106], "900 K": [-674, -476, -288, -160]}, "c": {"300 K": [-492, -297, -124, -38], "600 K": [-588, -391, -204, -84], "900 K": [-662, -465, -274, -135]}}, "conductivity_over_relaxation_time_1e18_per_ohm_m_s": {"300 K": [0.032, 0.31, 3.0, 22], "600 K": [0.029, 0.29, 2.8, 21], "900 K": [0.024, 0.24, 2.3, 18]}, "conductivity_over_relaxation_time_by_axis_1e18_per_ohm_m_s": {"a": {"300 K": [0.041, 0.41, 3.9, 29], "600 K": [0.038, 0.38, 3.6, 27], "900 K": [0.032, 0.32, 3.1, 24]}, "c": {"300 K": [0.012, 0.12, 1.1, 8.9], "600 K": [0.011, 0.11, 1.1, 7.8], "900 K": [0.0091, 0.091, 0.87, 6.3]}}, "fermi_level_above_the_conduction_band_bottom_eV": {"300 K": [-0.08, -0.02, 0.07, 0.3], "600 K": [-0.22, -0.1, 0.04, 0.27], "900 K": [-0.4, -0.22, -0.03, 0.21]}, "conductivity_mass_in_electron_masses": {"300 K": [0.89, 0.9, 0.94, 1.3], "600 K": [0.98, 0.98, 1.0, 1.4], "900 K": [1.2, 1.2, 1.2, 1.6]}, "seebeck_mass_in_electron_masses": {"300 K": [0.98, 0.98, 1.0, 1.4], "600 K": [1.0, 1.0, 1.1, 1.9], "900 K": [1.3, 1.3, 1.4, 2.2]}, "highest_power_factor_over_relaxation_time_1e10_W_per_m_K2_s": {"300 K": 4.5, "600 K": 22, "900 K": 45}, "doping_at_that_power_factor_per_cm3": {"300 K": 8e+19, "600 K": 1e+21, "900 K": 1e+21}, "seebeck_coefficient_at_that_power_factor_microvolt_per_K": {"300 K": -137, "600 K": -103, "900 K": -157}, "gap_of_these_bands_eV": 4.6}, "ground_state": {"method": "r²SCAN", "program": "dft", "energy_above_hull_meV_per_atom": 27, "magnetic_order": "none"}, "notes_on_the_results": {"notes": ["The bands have a gap of 4.60 eV, against a gap of 4.60 eV without spin–orbit coupling.", "Within 0.3 eV of their bottom, the conduction bands have minima at Γ (one valley).", "The highest power factor is sought among the dopings of 10¹⁷ to 10²¹ per cm³ that give the coefficient the carriers' own sign, and leave the Fermi level within 0.5 eV of the gap. At 600 and 900 K it is still rising at one of those limits.", "The remaining notes are on the crystal's structure and ground state.", "The crystal lies 27 meV per atom above another structure of this formula, a measured one (COD 2300296) in space group P2_1/c."]}, "run_times": {"this_property": ["r²SCAN+SOC single point with band energies (6 atoms, 150 k-points, bands at 63 k-points): 33 s on 4 vCPUs (Intel Xeon).", "r²SCAN+SOC single point with band energies, 2 runs (6 atoms, 150 k-points): 8 s (bands at 111 k-points) and 18 s (bands at 205 k-points) on 16 vCPUs (AMD EPYC).", "BoltzTraP2, band interpolation and Boltzmann transport (6 atoms, 10 bands, 339 irreducible k-points): 14 s on 4 vCPUs (AMD EPYC).", "BoltzTraP2, band interpolation and search for valleys (6 atoms, 10 bands, 339 irreducible k-points): 6 s on 4 vCPUs (AMD EPYC).", "Together these used 10 vCPU-minutes."]}}